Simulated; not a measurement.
{"formula": "RhF4", "space_group": "P2_1/c", "property": "orbital make-up of the electronic states", "method": {"name": "r²SCAN+rVV10, with Löwdin's projections of the states", "program": "our DFT code", "known_error": "In our tests on 61 crystals, our DFT code and VASP agreed within 0.05 eV on a centre and 1 point on a share nine times in ten, but another choice of orbitals often changes a share by 10 to 60% of itself, and typically moves a centre by 0.1 eV, or by 0.3 for an early metal's d and 0.7 for a metal's p."}, "notes": ["Our DFT code projects the states on free atoms' orbitals, made orthogonal by Löwdin's method, and our own script averages over energy, so counts and shares are approximate.", "A shell's centre is the mean energy of the middle 80% of its filled states, over all its element's atoms, and its marks are the means around their 10% and 90% points. Its count includes its share of the bonds, so a formally empty shell has one too.", "What a shell has below the lowest energy that is counted, as in the 2s bands of N, O and F, is left out, so its count can be short.", "Energies are from the valence-band top, and states are counted down to −12 eV. A shell may have gaps between its marks, so its centre is a mean and needn't be a level. Weight in a distant band can pull a mark far out, and the centre too.", "The shares of the highest filled and the lowest empty state are means over any states that are degenerate with them. Those within 0.3 eV can differ, since a flatter band nearby can outweigh that state.", "The rest of the states lies in shells that aren't named, such as most elements' outer s, or in no orbital, as between the atoms. Most metals' empty p shells aren't projected on, so their neighbours' counts and shares take in part of that weight.", "The remaining notes are on the crystal's structure and ground state.", "Without a U, the gap in r²SCAN+rVV10 of a compound with moments on an open d shell can be several times too narrow.", "r²SCAN+rVV10 can choose the wrong magnetic order, or give one to a crystal that really has none."], "caution": "The crystal's structure or ground state is in some doubt; see the notes after the results.", "values": {"filled_shells": {"Rh 4d": {"electrons_per_atom": 6.7, "centre_eV": -3.52, "lower_mark_eV": -7.1, "upper_mark_eV": -0.4}, "F 2p": {"electrons_per_atom": 5.4, "centre_eV": -4.15, "lower_mark_eV": -6.7, "upper_mark_eV": -1.7}}, "shares_within_0.3_eV_of_the_valence_band_top_percent": {"Rh 4d": 52, "F 2p": 46, "the rest": 1}, "shares_within_0.3_eV_of_the_conduction_band_bottom_percent": {"Rh 4d": 57, "F 2p": 41, "the rest": 2}, "shares_of_the_highest_filled_state_percent": {"Rh 4d": 50, "F 2p": 49, "the rest": 1}, "shares_of_the_lowest_empty_state_percent": {"Rh 4d": 61, "F 2p": 36, "the rest": 2}}, "structure": {"cell": {"a": 5.455, "b": 4.623, "c": 5.436, "beta": 118.87}, "sites": [["Rh", "2a", 0, 0, 0], ["F", "4e", 0.1716, 0.238, 0.3449], ["F", "4e", 0.3153, 0.7332, 0.6435]], "relaxed_in": "r²SCAN+rVV10", "starting_structure": "a calculated one from the Alexandria database"}, "ground_state": {"method": "r²SCAN+rVV10", "program": "our DFT code", "energy_above_hull_meV_per_atom": 40, "magnetic_order": "antiferromagnetic"}, "notes_on_the_results": {"notes": ["The remaining notes are on the crystal's structure and ground state.", "The crystal lies 40 meV per atom above another structure of this formula, one built by analogy with a form of IrF₄, in space group Fdd2.", "The ground state leaves out spin–orbit coupling, which is strong on Rh, and can change or remove the moments, and with them the order and any gap."]}, "run_times": {"this_property": ["Our DFT code, r²SCAN+rVV10 single point with density of states (20 atoms, 126 k-points, 720-point k-mesh for the density of states, spin-polarised): 81 s on 16 vCPUs (AMD EPYC)."]}}